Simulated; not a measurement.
{"film": "porous organosilicate glass (SiCOH) with two methyl groups to three Si", "gas": "CO₂", "method": "Plane-wave PAW DFT in VASP 6.6.1, at Γ, in fixed periodic cells with one neutral molecule or atom of the gas. The learned potential PET-MAD-S 1.6, with D3, proposed the sites and paths, and chose the optimiser's steps. Any structure here was then relaxed on r²SCAN+rVV10's own forces, with a cutoff of 400 eV and VASP's standard PAW datasets for most non-metals. Those settings also gave the vibrations, and leave multiple bonds such as N₂'s about 1% too long. Energies are single points at those structures, with more accurate datasets and a cutoff of 600 eV, in r²SCAN+rVV10, rev-vdW-DF2, PBE0-D3(BJ) and r²SCAN. The last lacks long-range dispersion, and any of them may prefer another site or path than the first's. Spin is assumed to be absent. Energies have no zero-point or thermal term, unless they say so.", "cells": "The film is modelled by 5 periodic cells, with no surface, which were chosen from 12 for a low energy and a wide gap. Each was built from chosen groups, with no dangling bond, by Wooten, Winer and Weaire's bond switching on our own rough springs, at a chosen 1.12 g/cm³ and around a pore about 1 nm wide, so its chemistry is assumed, and a deposited film has more defects. The learned potential PET-MAD-S 1.6 then relaxed each, with or without a brief anneal, and kept whichever of 50 or more local disturbances lowered it, and r²SCAN+rVV10 relaxed it to zero stress. This case tried 5 of them, with their atoms relaxed again in VASP.", "check_against_measurements": "This case has no verdict of its own. r²SCAN+rVV10's medians, with zero-point energy, were compared with measurements by marks that were set beforehand. For He, Ne, H₂, O₂, Ar and N₂ in plain, melt-quenched amorphous SiO₂ they're 0.07 eV from silica glass's heats of solution on average, and five bind too strongly. That passes the mark of 0.1 eV, but is 64% of their mean size, so it shows little more than that they're small. SiO₂ of ordinary density that was built by bond switching does the same.", "known_errors": "These are in r²SCAN+rVV10, with percentages of the values' mean size. A case's cells scatter by 0.12 eV (33%) on average, as a standard deviation, so a median of five is itself rough. In cells of 22 films, nearly all of light elements, eight k-points, relaxing at the final settings, or single points in a second code (our DFT code) each moved the value by at most 0.006 eV (under 2%) on average, as did eight copies of the cell with one molecule, in the learned potential. A harder search from another seed found a site more than 0.05 eV lower in 1 of 30 cells, by 0.38 eV (57% of that one).", "film_alone": {"atoms_in_a_cell": {"Si": 27, "C": 18, "O": 45, "H": 54}, "density_g_per_cm3": 1.32, "median_gap_at_Γ_eV": {"r²SCAN+rVV10": 6.24, "rev-vdW-DF2": 5.26, "PBE0-D3(BJ)": 7.77, "r²SCAN": 6.38}}, "definitions": "A cell's energy of solution is that of moving one molecule or atom from the vacuum to the lowest site found in that cell, and is negative where it binds. The gas has to stay whole, with no new covalent bond, though it may bind to a metal's ion, and H₂O, NH₃, HF and H₂ to any cation. The potential relaxed it from dozens of starts in each cell, and r²SCAN+rVV10 from the lowest few of those. A real film also has rare sites that cells so small lack, which could hold the first of a gas more tightly. The gas's vibrations are harmonic, with the film held. One whose force constant is negative or under 0.05 eV/Å² is listed as soft, and is raised to that wherever it's used. The film's strain energy is that of its atoms as they stand, with the gas taken away, minus the relaxed film's. Two of the film's atoms count as bonded up to 0.33 Å beyond their covalent radii's sum, but not a metal to a metal, Si or Ge, nor two cations that only share an edge. A bond is listed as broken or made only if their distance also changes by more than 0.5 Å.", "cells_with_a_value": 5, "free_gas_in_r²SCAN+rVV10": {"bonds_Å": [1.168, 1.168], "wavenumbers_per_cm": [650, 650, 1350, 2420]}, "median_energy_of_solution_eV": {"r²SCAN+rVV10": -0.41, "rev-vdW-DF2": -0.34, "PBE0-D3(BJ)": -0.35, "r²SCAN": -0.18}, "methods_with_dispersion_agree": {"on_the_sign": true, "spread_eV": 0.07, "as_a_percent_of_r²SCAN+rVV10's": 17}, "r²SCAN+rVV10's_median_with_the_gas's_zero-point_energy_eV": -0.39, "by_cell": {"cell 1": {"energy_above_the_free_gas_eV": {"r²SCAN+rVV10": -0.45, "rev-vdW-DF2": -0.36, "PBE0-D3(BJ)": -0.4, "r²SCAN": -0.23}, "r²SCAN+rVV10": {"zero-point_energy_above_the_free_gas's_eV": 0.02, "gas's_wavenumbers_per_cm": [50, 60, 80, 90, 120, 630, 640, 1350, 2410], "gas's_bonds_Å": [1.169, 1.169], "nearest_contacts_Å": "O···H 2.76, O···H 2.79, C···O 2.84, O···H 2.86, O···H 2.90, O···H 2.92", "gas's_Bader_charge": -0.03, "from_its_centre_to_the_untouched_film's_nearest_atom_Å": 2.71, "film's_largest_move_Å": "H 0.91", "film's_strain_energy_eV": 0.02, "film's_bonds_changed": "none", "gas's_atoms_from_its_centre_Å": "C 0.00 0.00 -0.01; O 0.13 1.09 0.39; O -0.13 -1.10 -0.38", "film's_atoms_within_4_Å_of_that_centre": "O 1.87 0.46 -2.11; O -2.87 0.57 -0.50; H -1.05 -1.60 2.28; H -1.15 0.09 2.80; H 3.26 0.21 0.71; O -0.46 0.77 -3.23; H -2.56 -2.13 0.84; C -1.23 -0.95 3.14; Si 1.02 0.11 -3.46; O -1.77 2.58 -1.80; H -1.77 2.88 1.27; H 0.38 -2.19 -2.90; Si -2.94 2.18 -0.76; H -2.60 -2.58 -0.86; C 3.83 -0.19 -0.13; H 3.63 -1.27 -0.22; Si 3.42 0.70 -1.68; C -3.21 -2.21 -0.03"}}, "cell 2": {"energy_above_the_free_gas_eV": {"r²SCAN+rVV10": -0.45, "rev-vdW-DF2": -0.41, "PBE0-D3(BJ)": -0.42, "r²SCAN": -0.24}, "r²SCAN+rVV10": {"zero-point_energy_above_the_free_gas's_eV": 0.02, "gas's_wavenumbers_per_cm": [40, 60, 60, 80, 100, 640, 640, 1360, 2420], "gas's_bonds_Å": [1.168, 1.168], "nearest_contacts_Å": "O···H 2.53, O···H 2.67, O···H 2.70, O···H 2.79, O···H 2.97, C···O 2.97", "gas's_Bader_charge": -0.01, "from_its_centre_to_the_untouched_film's_nearest_atom_Å": 2.99, "film's_largest_move_Å": "H 0.23", "film's_strain_energy_eV": 0.02, "film's_bonds_changed": "none", "gas's_atoms_from_its_centre_Å": "C 0.00 0.01 0.00; O -0.11 -0.31 -1.12; O 0.11 0.30 1.12", "film's_atoms_within_4_Å_of_that_centre": "O -1.50 2.50 -0.61; O -3.21 0.54 -0.63; H 1.73 -0.31 -2.85; O 3.36 -0.08 -0.20; H -1.29 1.72 2.95; Si -2.81 1.93 -1.38; O 0.30 3.59 0.95; H 0.63 -0.31 3.67; H -1.98 -1.22 -2.98; H -1.56 1.07 -3.31; Si -0.77 3.88 -0.22"}}, "cell 3": {"energy_above_the_free_gas_eV": {"r²SCAN+rVV10": -0.38, "rev-vdW-DF2": -0.32, "PBE0-D3(BJ)": -0.32, "r²SCAN": -0.17}, "r²SCAN+rVV10": {"zero-point_energy_above_the_free_gas's_eV": 0.02, "gas's_wavenumbers_per_cm": [40, 40, 70, 90, 110, 630, 640, 1350, 2410], "gas's_bonds_Å": [1.167, 1.17], "nearest_contacts_Å": "C···H 2.78, O···H 2.80, O···H 2.82, C···O 2.90, O···H 2.98, O···H 2.98", "gas's_Bader_charge": -0.01, "from_its_centre_to_the_untouched_film's_nearest_atom_Å": 2.5, "film's_largest_move_Å": "H 0.36", "film's_strain_energy_eV": 0.03, "film's_bonds_changed": "none", "gas's_atoms_from_its_centre_Å": "C -0.01 0.01 0.00; O 0.31 -0.09 -1.12; O -0.31 0.09 1.12", "film's_atoms_within_4_Å_of_that_centre": "H 0.94 -2.51 0.70; O -0.29 2.90 -0.08; H 2.86 -1.03 -0.44; O -2.47 1.68 -0.82; O -2.16 -2.26 0.08; H 0.63 -3.05 -0.96; C 0.50 -3.30 0.09; Si -1.89 2.90 0.06; H 1.03 2.01 2.69; O 2.26 2.98 -0.43; Si -1.26 -3.55 0.53; O -2.32 2.68 1.60; O -3.66 -0.61 -1.35; H -2.29 -0.94 3.10"}}, "cell 4": {"energy_above_the_free_gas_eV": {"r²SCAN+rVV10": -0.39, "rev-vdW-DF2": -0.34, "PBE0-D3(BJ)": -0.34, "r²SCAN": -0.18}, "r²SCAN+rVV10": {"zero-point_energy_above_the_free_gas's_eV": 0.02, "gas's_wavenumbers_per_cm": [50, 50, 80, 80, 100, 630, 640, 1350, 2410], "gas's_bonds_Å": [1.169, 1.169], "nearest_contacts_Å": "O···H 2.58, O···H 2.67, O···H 2.74, O···H 2.78, O···H 2.91, C···O 2.92", "gas's_Bader_charge": -0.03, "from_its_centre_to_the_untouched_film's_nearest_atom_Å": 2.64, "film's_largest_move_Å": "H 0.23", "film's_strain_energy_eV": 0.02, "film's_bonds_changed": "none", "gas's_atoms_from_its_centre_Å": "C 0.00 -0.01 0.01; O 0.69 0.46 0.82; O -0.69 -0.45 -0.82", "film's_atoms_within_4_Å_of_that_centre": "H 1.23 0.65 -2.50; O -0.21 -2.50 1.52; H 2.57 0.91 -1.36; H -3.20 0.52 -0.29; C 2.31 0.53 -2.36; H -2.73 1.85 0.77; O 2.22 -2.16 -1.39; H 2.18 -0.78 2.53; H -2.63 -2.26 -0.51; H 3.47 -0.52 0.73; O 0.10 -3.64 -0.82; Si -0.84 -3.61 0.51; Si 0.27 -2.20 3.05; C -3.56 1.21 0.47; O -0.66 -0.98 3.63"}}, "cell 5": {"energy_above_the_free_gas_eV": {"r²SCAN+rVV10": -0.41, "rev-vdW-DF2": -0.34, "PBE0-D3(BJ)": -0.35, "r²SCAN": -0.17}, "r²SCAN+rVV10": {"zero-point_energy_above_the_free_gas's_eV": 0.02, "gas's_wavenumbers_per_cm": [30, 60, 80, 90, 110, 630, 640, 1350, 2410], "gas's_bonds_Å": [1.168, 1.17], "nearest_contacts_Å": "O···H 2.72, O···H 2.77, C···O 2.84, C···O 2.88, O···H 3.01, O···H 3.07", "gas's_Bader_charge": -0.03, "from_its_centre_to_the_untouched_film's_nearest_atom_Å": 2.83, "film's_largest_move_Å": "H 0.27", "film's_strain_energy_eV": 0.01, "film's_bonds_changed": "none", "gas's_atoms_from_its_centre_Å": "C 0.00 -0.01 -0.01; O 0.67 0.55 -0.79; O -0.67 -0.54 0.79", "film's_atoms_within_4_Å_of_that_centre": "O 1.77 -2.24 -0.03; O -2.09 -0.21 -1.98; H -2.25 1.98 0.27; H 1.17 -0.69 2.79; O -0.84 -2.53 -2.01; H -1.65 2.70 -1.24; C -2.54 2.30 -0.74; Si -1.46 -1.36 -2.93; C 2.09 -1.27 2.66; Si 1.88 -2.70 1.54; H 2.86 -0.59 2.29; H -2.88 -2.42 -0.21; Si -3.25 0.91 -1.70; H 1.27 1.90 -3.13; O -0.34 -0.69 -3.89"}}}, "run_times": ["r²SCAN+rVV10 relaxation and vibrations of the free gas, in VASP (3 atoms): 608 s on 16 vCPUs (Intel Xeon).", "single points in r²SCAN+rVV10, then rev-vdW-DF2, then r²SCAN, then PBE0-D3(BJ), in VASP, 16 runs (3 to 147 atoms): 222 to 2,120 s each on 16 vCPUs (AMD EPYC, Intel Xeon).", "r²SCAN+rVV10 relaxation of the film alone, in VASP, 7 runs (144 atoms): 348 to 1,293 s each on 16 vCPUs (AMD EPYC, Intel Xeon).", "the search for sites and paths with the learned potential PET-MAD-S 1.6, 5 runs (147 atoms): 3,684 to 5,723 s each on 16 vCPUs (AMD EPYC, Intel Xeon).", "r²SCAN+rVV10 relaxation of the gas at a site, in VASP, 20 runs (147 atoms): 304 to 847 s each on 16 vCPUs (AMD EPYC, Intel Xeon).", "r²SCAN+rVV10 search for the saddle at a top, in VASP, 80 runs (147 atoms): 610 to 5,584 s each on 16 vCPUs (AMD EPYC, Intel Xeon).", "r²SCAN+rVV10 relaxations from both sides of the highest top, in VASP, 6 runs (147 atoms): 940 to 1,899 s each on 16 vCPUs (AMD EPYC, Intel Xeon).", "single points in r²SCAN+rVV10, in VASP, 10 runs (144 atoms): 346 to 705 s each on 16 vCPUs (AMD EPYC, Intel Xeon).", "r²SCAN+rVV10 vibrations of the gas in the held film, in VASP, 10 runs (147 atoms): 1,075 to 2,431 s each on 16 vCPUs (AMD EPYC, Intel Xeon)."]}